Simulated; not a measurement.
{"formula": "FeGe", "space_group": "P2_13", "property": "relaxed structure and ground state", "method": {"name": "RPBE", "program": "dft", "in_general": "The crystal is relaxed with density functional theory in a plane-wave PAW code, using RPBE, a GGA functional, with spin. DFT starts from a learned potential's guess (PET-MAD or PET-OMat) where that lies near the starting structure, and from the starting structure too where the guess goes far. A few collinear magnetic orders are tried wherever a moment survives, and the relaxation keeps the starting symmetry unless such an order lowers it. All this is at 0 K, for perfectly ordered crystals, without zero-point energy, spin–orbit coupling, a Hubbard U or long-range dispersion forces."}, "values": {"volume_Å3_per_atom": 13.01, "density_g_per_cm3": 8.2, "formation_energy_eV_per_atom": -0.035, "band_gap_eV": 0.0, "magnetic_order": "ferromagnetic", "net_spin_moment_μB_per_formula_unit": 1.1, "largest_atomic_spin_moment_μB": 1.23}, "structure": {"cell": {"a": 4.703}, "sites": [["Fe", "4a", 0.1159, 0.1159, 0.1159], ["Ge", "4a", 0.4083, 0.4083, 0.4083]], "relaxed_in": "RPBE", "starting_structure": "a measured one from the Crystallography Open Database", "before_relaxation": {"space_group": "P2_13", "cell": {"a": 4.689}, "sites": [["Fe", "4a", 0.115, 0.115, 0.115], ["Ge", "4a", 0.408, 0.408, 0.408]]}}, "measured": ["Measured at an unlisted temperature: a = 4.689 Å (Lebech et al., Journal of Physics: Condensed Matter 1, 6105, 1989; COD 1524803). The relaxed volume is 0.9% larger. In the measured cell, the relaxed fractional coordinates put every atom within 0.01 Å of its measured place."], "notes_on_the_results": {"notes": ["Relaxed FeGe: space group P2_13, 8 atoms in the primitive cell, 13.01 Å³ per atom, 8.20 g/cm³", "Neighbours: Fe has 7 Ge (1 at 2.38, 3 at 2.44 and 3 at 2.65 Å) and 6 Fe at 2.88 Å. Ge has 7 Fe (1 at 2.38, 3 at 2.44 and 3 at 2.65 Å). The shortest Ge–Ge distance is 2.91 Å.", "Formation energy: −0.035 eV per atom, from ferromagnetic bcc Fe (space group Im-3m) and Ge (space group Fd-3m).", "Magnetism: ferromagnetic, with a net moment of 1.10 μB per formula unit (μ₀M = 0.493 T). The moments within atomic spheres, whose radii are about 0.4 of each atom's shortest bond and so grow with it, are Fe 1.23, Ge −0.06 μB.", "This is the lowest state found from 14 collinear starts. On the structure relaxed from parallel spins, rougher runs with fewer k-points give the states these energies in meV per Fe, by the share of Fe–Fe pairs that are opposed: parallel, 0; 1/3 at 2.88 Å, 1/3 at 4.31 Å and 2/3 at 4.49 Å, +18.6; 1/3 at 2.88 Å, 2/3 at 4.31 Å and 1/3 at 4.49 Å, +19.0; 1/3 at 2.88 Å, 2/3 at 4.31 Å and 2/3 at 4.49 Å, +26. With each relaxed and with the full k-points, the best other state lies 7.7 meV per Fe higher. The list leaves out further states, from +50 up.", "Band gap (RPBE): none, so it is a metal. The density of states at the Fermi level, averaged over about 0.1 eV, is 0.90 per eV per atom. Its spin polarisation is 70%, in favour of the minority spin."]}, "run_times": {"this_calculation": ["RPBE single point, 10 runs: from 10 s (8 atoms, 432 k-points, light settings) to 43 s (8 atoms, 432 k-points, spin-polarised, light settings) on 4 vCPUs (AMD EPYC), summing to 3.7 min.", "RPBE single point, 10 runs (16 atoms, spin-polarised): from 8 s (6×6×6 k-mesh, light settings) to 40 s (432 k-points) on 16 vCPUs, summing to 3.4 min.", "RPBE relaxation, 2 runs (8 atoms, 432 k-points, spin-polarised, 6 steps): 23 to 49 s each on 4 vCPUs (AMD EPYC).", "RPBE relaxation, 4 runs (16 atoms, spin-polarised): from 29 s (160 k-points, 8 steps) to 55 s (180 k-points, 7 steps) on 16 vCPUs, summing to 2.5 min.", "RPBE single point, 2 runs (16 atoms, 216 k-points, spin-polarised, light settings): 2.7 to 3.2 min each on 16 vCPUs (Intel Xeon).", "RPBE single point with band energies (8 atoms, 864 k-points, bands at 121 k-points, spin-polarised): 28 s on 4 vCPUs (AMD EPYC).", "Together these used 3.5 vCPU-hours."]}}